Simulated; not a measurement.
{"formula": "KCo4(PO4)3", "space_group": "Pnnm", "property": "refractive index and optical absorption", "method": {"name": "r²SCAN+U by independent particles, moved to HSE06's gap, without excitons, local fields, phonons or spin–orbit coupling", "program": "dft", "known_error": "We have no test on magnets, and in our tests on 54 other crystals with direct gaps over 1.2 eV, it missed the refractive index measured below the gap by 3% on average."}, "notes": ["In a magnet one shift for all transitions is crude, and those within an ion's own shell, which colour many such crystals, are missing.", "The onsets share the error of HSE06's gap. In our tests on 44 magnetic insulators of 3d metals, HSE06 missed the measured gap, mostly an edge of absorption, by 0.7 eV on average, and was usually too wide.", "Coordinates of k are in the reciprocal axes of the conventional cell.", "The remaining notes are on the crystal's structure and ground state.", "In our tests on oxides, the gap in r²SCAN with a U missed measured ones by 0.5 eV on average, and was about as often too wide as too narrow.", "r²SCAN+U can choose the wrong magnetic order, or give one to a crystal that really has none."], "caution": "The crystal's structure or ground state is in some doubt; see the notes after the results.", "structure": {"cell": {"a": 9.638, "b": 16.551, "c": 6.16}, "sites": [["K", "4g", 0.2001, 0.0362, 0], ["Co", "4g", 0.0395, 0.5902, 0], ["Co", "4g", 0.481, 0.6407, 0], ["Co", "8h", 0.2509, 0.7974, 0.249], ["P", "4g", 0.0429, 0.2199, 0], ["P", "4g", 0.2924, 0.4626, 0], ["P", "4g", 0.456, 0.1665, 0], ["O", "4g", 0.106, 0.3079, 0], ["O", "4g", 0.1164, 0.7748, 0], ["O", "4g", 0.1339, 0.4776, 0], ["O", "4g", 0.3604, 0.5448, 0], ["O", "4g", 0.3838, 0.8238, 0], ["O", "4g", 0.3881, 0.2542, 0], ["O", "8h", 0.0924, 0.6223, 0.2978], ["O", "8h", 0.1004, 0.1813, 0.2071], ["O", "8h", 0.163, 0.9114, 0.3003]], "relaxed_in": "r²SCAN+U (U = 2.3 eV on Co)", "starting_structure": "a calculated one from the Materials Project"}, "values": {"refractive_index_at_long_wavelengths": 1.69, "electronic_permittivity": 2.84, "refractive_index_at_589_nm": 1.7, "refractive_index_at_589_nm_by_polarisation": {"along a": 1.71, "along b": 1.69, "along c": 1.71}, "birefringence_at_long_wavelengths": 0.018, "birefringence_at_589_nm": 0.019, "abbe_number": 53, "onset_of_direct_absorption_at_1_per_μm_eV": 4.81, "onset_above_band_gap_eV": 0.49, "onset_of_direct_absorption_at_10_per_μm_eV": 5.99, "direct_absorption_at_589_nm_per_μm": 0, "efficiency_of_an_ideal_solar_cell_0.5_μm_thick_by_direct_absorption_percent": 0.0}, "ground_state": {"method": "r²SCAN+U", "program": "dft", "energy_above_hull_meV_per_atom": 2, "magnetic_order": "ferrimagnetic", "kind_of_order_is_decided_in_this_method": false}, "notes_on_the_results": {"notes": ["Every transition is moved up by 1.13 eV, which makes the least direct gap 4.61 eV, as in HSE06. The band gap in HSE06 is 4.33 eV, and without a phonon or the flip of a spin nothing is absorbed between the two.", "The transition across r²SCAN+U's least direct gap, at the zone-boundary point k = (0.5, 0.5, 0.5), is forbidden or nearly so: its Kane energy 2|p|²/m is under 0.01 eV. The first transition at that point whose mean Kane energy is 1 eV or more lies 2.27 eV higher.", "Some polarisation reaches 1 per μm at 4.78 eV, and at 4.92 eV all of them do, a spread of 0.13 eV. By axis, it is first reached at 4.85 eV along a, 4.92 eV along b and 4.78 eV along c.", "Up to 12 eV, the mean ε₂, smoothed by 0.1 eV, has a peak of 1.1 at 7.1 eV.", "The remaining notes are on the crystal's structure and ground state.", "The magnetic order is undecided, since the lowest states are too close to rank with confidence."]}, "run_times": {"this_property": ["HSE06 single point with band energies (80 atoms, 6 k-points, bands at 2 k-points, spin-polarised): 3.2 min on 32 vCPUs (AMD EPYC).", "r²SCAN+U single point with independent-particle optics (80 atoms, 40 k-points, 20-point k-mesh for the optics, 639 bands, k·p interpolation between the k-points, spin-polarised): 9.8 min on 16 vCPUs (Intel Xeon).", "r²SCAN+U single point with independent-particle optics (80 atoms, 40 k-points, 1 k-point for the optics, 199 empty bands, spin-polarised): 18 min on 16 vCPUs (Intel Xeon).", "Together these used 9.1 vCPU-hours."]}}